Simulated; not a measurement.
{"formula": "MnPt3", "space_group": "Pm-3m", "property": "magnetocrystalline anisotropy and orbital moments", "method": {"name": "r²SCAN with spin–orbit coupling, by second variation with a local stand-in for r²SCAN's exchange–correlation kernel in the spins' response", "program": "dft", "known_error": "We haven't tested its orbital moments against measurements."}, "notes": ["Orbital moments are means over a site's atoms, within atomic spheres, in second variation, and positive where parallel to the atom's spin.", "The finest k-mesh has 686 points, with 46 empty bands and a smearing of 0.1 eV.", "The remaining notes are on the crystal's structure and ground state.", "r²SCAN can give a metal moments that are too large, or that the real one lacks, and can choose the wrong order."], "caution": "The crystal's structure or ground state is in some doubt; see the notes after the results.", "values": {"anisotropy_constant_MJ_per_m3": null, "spin_magnetisation_T": 0.88, "orbital_moments_μB": {"spins along a": {"Mn": 0.009, "Pt": 0.009}}}, "measured": ["Measured: saturation magnetisation 0.804 T (Cu3Au (L1_2) type, 80 K).", "Measured: saturation magnetisation 0.5 T (AuCu3 type, 293 K)."], "structure": {"cell": {"a": 3.909}, "sites": [["Mn", "1a", 0, 0, 0], ["Pt", "3c", 0, 0.5, 0.5]], "relaxed_in": "r²SCAN", "starting_structure": "a measured one from the Crystallography Open Database"}, "ground_state": {"method": "r²SCAN", "program": "dft", "energy_above_hull_meV_per_atom": 0, "magnetic_order": "ferromagnetic"}, "notes_on_the_results": {"notes": ["Spin–orbit coupling is added to the collinear state by second variation. In r²SCAN the spin moments within atomic spheres are Mn 4.05, Pt 0.17 μB.", "The crystal and its order are cubic, so to second order in the coupling no direction is favoured. The fourth-order constant that is left isn't calculated. In a metal it is usually some hundredths of a MJ/m³, but can be much more where an atom has a large orbital moment.", "The remaining notes are on the crystal's structure and ground state.", "Learned potentials relaxed some other structures of this formula and put them higher, and DFT didn't calculate them, so one may still be lower."]}, "run_times": {"this_property": ["r²SCAN single point with force-theorem magnetic anisotropy (4 atoms, 686 k-points, spin-polarised): 9 s on 4 vCPUs (AMD EPYC)."]}}